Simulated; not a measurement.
{"formula": "Ni3CuGa2", "space_group": "P4/mmm", "property": "optical response and colour of a metal", "method": {"name": "r²SCAN", "program": "dft", "known_error": "In our tests on 21 metals, its reflectance near 633 nm missed the measured one by 4 percentage points in the median, but by 19 to 28 in copper, TiN and AuAl₂, and in an earlier test by 38 in VN."}, "notes": ["The spectrum is that of independent particles, without local fields or spin–orbit coupling. The free electrons' damping isn't calculated, but taken as 0.1 eV. The transitions between bands are smeared by 0.1 eV, and their lifetimes, which would smooth peaks and dips, are left out.", "A reflectance is a flat surface's at normal incidence, and the colour is that of its mirror reflection in daylight. They and ε are means over polarisations. The film is free-standing and has that mean ε, and the sunlight is AM1.5G. The sphere is far smaller than the wavelength, and a value for a range is a mean over photon energy.", "The lowest plasmon is taken as the first energy at which ε₁ rises through zero with an ε₂ under 2, or under 5 if that zero is sharp. The strongest peak of energy loss can lie far higher. Over 8 eV ε₁ often grazes zero, so the plasmon can be many eV wide, and another zero could have counted. Its energy hasn't been tested against measurement."], "caution": "The crystal's structure or ground state is in some doubt; see the notes after the results.", "structure": {"cell": {"a": 2.94, "c": 8.03}, "sites": [["Ni", "1a", 0, 0, 0], ["Ni", "2g", 0, 0, 0.3336], ["Cu", "1d", 0.5, 0.5, 0.5], ["Ga", "2h", 0.5, 0.5, 0.1752]], "relaxed_in": "r²SCAN", "starting_structure": "a calculated one from the Alexandria database"}, "values": {"unscreened_plasma_energy_of_free_electrons_eV": 5.99, "least_unscreened_plasma_energy_over_polarisations_eV": 4.59, "polarisation_of_plasmon_and_onset": "across c", "lowest_plasmon_eV": 15.74, "interband_onset_eV": null, "reflectance_percent": {"450 nm": 47, "550 nm": 54, "633 nm": 59, "650 nm": 60}, "permittivity_at_633_nm": {"ε1": -6.3, "ε2": 14}, "interband_ε2": {"0.5 eV": 50, "0.75 eV": 29, "1 eV": 25, "1.25 eV": 20, "1.5 eV": 18, "2 eV": 13, "3 eV": 6.9, "5 eV": 11}, "plasmonic_quality_−ε1/ε2_at_633_nm": 0.46, "colour_CIELAB": {"L*": 79, "a*": 0, "b*": 8, "C*": 8}, "sunlight_absorbed_by_an_opaque_piece_percent": 37, "daylight_through_a_10_nm_film_percent": 34, "width_of_hyperbolic_range_eV": 0.0, "absorption_of_a_small_sphere_in_water_um2_per_um3": {"400 to 700 nm": 25, "700 to 1350 nm": 5.6}, "mean_interband_ε2_from_800_to_2500_nm": 27}, "ground_state": {"method": "r²SCAN", "program": "dft", "energy_above_hull_meV_per_atom": 52, "magnetic_order": "none"}, "notes_on_the_results": {"notes": ["The free electrons' plasma energy is 5.99 eV (6.6 across c and 4.6 along c). The plasmon is given for light polarised across c, where the crystal conducts best. That polarisation's ε₁ first rises through zero at 3.18 eV, but with an ε₂ of 6.4 that is too damped to count as a plasmon. The lowest zero that is sharp, or has little loss, is the plasmon at 15.74 eV.", "Up to 8 eV, the mean ε₂ of the transitions between bands has a local peak of 12 at 5.8 eV. For light polarised across c, the ε₂ of the transitions between bands is already over 1 at 0.3 eV, the lowest energy that is looked at, so no onset is given. A clear window, in which it stays under 1 just above the plasmon, is looked for only where the plasmon lies under 5 eV.", "At 633 nm, depending on the polarisation, it reflects 61% across c and 54% along c, a contrast of 7 points.", "Between 0.5 and 5 eV, a small sphere of it in water absorbs with its most prominent peak at 3.01 eV, where its cross-section for each volume is 39 μm² per μm³ and ε is −1.5 + 6.7i for the polarisation that absorbs most. The sphere's plasmon needs ε₁ near −3.5 and a small ε₂.", "From 2.63 eV to 3.18 eV, ε₁ is negative for one polarisation and positive for another. But to count as hyperbolic it has to be larger in size than ε₂ in both, and no such range is 0.05 eV wide. Within that stretch it comes nearest at 3.01 eV, where ε is −1.5 + 6.7i across c and 1.7 + 7.6i along c.", "The remaining notes are on the crystal's structure and ground state.", "Another structure of this formula, one from Alexandria in space group P-3m1, lies 30 meV per atom below the crystal."]}, "run_times": {"this_property": ["r²SCAN single point with independent-particle optics (6 atoms, 864 k-points, 432-point k-mesh for the optics, 91 bands, k·p interpolation between the k-points): 71 s on 4 vCPUs (Intel Xeon)."]}}